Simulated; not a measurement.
{"formula": "C6H4N3Cl", "space_group": "P-1", "property": "Bader charges", "method": {"name": "r²SCAN+rVV10, with Bader's analysis of the density", "program": "our DFT code", "known_error": "In our tests on over 100 crystals, our DFT code's and VASP's mean charges of an element differed by 0.01 e in the median, and by about 0.3 e at most, in perchlorates, where our DFT code's match a calculation with all the electrons."}, "notes": ["Sites are numbered by element in the order of the structure's list, and are given only where an element's atoms differ by 0.05 e or more.", "A Bader charge is not an oxidation state: in a salt it's usually smaller, and in an alloy it also counts how the atoms share the space.", "Our own script averages the atoms' charges, and gives any maximum of the density on a bond between two like atoms of a non-metal or metalloid to those atoms.", "The remaining notes are on the crystal's structure and ground state.", "In a crystal of molecules, the gap in r²SCAN+rVV10 was typically 35 to 45% narrower than by G₀W₀ in our tests."], "values": {"mean_charges_e": {"C": 0.59, "H": 0.12, "N": -1.29, "Cl": -0.17}, "charges_of_unlike_sites_e": {"C1": 0.54, "C2": 0.53, "C3": 0.52, "C4": 0.93, "C5": 0.37, "C6": 0.67, "H1": 0.14, "H2": 0.08, "H3": 0.17, "H4": 0.1, "N1": -1.37, "N2": -1.27, "N3": -1.23}, "mean_basin_volumes_Å3": {"C": 8.6, "H": 5.6, "N": 13.7, "Cl": 28.0}}, "structure": {"cell": {"a": 6.315, "b": 6.939, "c": 7.907, "alpha": 63.94, "beta": 71.03, "gamma": 70.49}, "sites": [["C", "2i", 0.0924, 0.2063, 0.2582], ["C", "2i", 0.0934, 0.7073, 0.2718], ["C", "2i", 0.1149, 0.2597, 0.7712], ["C", "2i", 0.1718, 0.7249, 0.9813], ["C", "2i", 0.2012, 0.2138, 0.0763], ["C", "2i", 0.2666, 0.7285, 0.7934], ["H", "2i", 0.1218, 0.6943, 0.4046], ["H", "2i", 0.1933, 0.1754, 0.3589], ["H", "2i", 0.3842, 0.2001, 0.0176], ["H", "2i", 0.452, 0.6976, 0.745], ["N", "2i", 0.0663, 0.2471, 0.9569], ["N", "2i", 0.1396, 0.7638, 0.6754], ["N", "2i", 0.2686, 0.6981, 0.119], ["Cl", "2i", 0.3881, 0.2349, 0.6408]], "relaxed_in": "r²SCAN+rVV10", "starting_structure": "a measured one from the Crystallography Open Database"}, "ground_state": {"method": "r²SCAN+rVV10", "program": "our DFT code", "energy_above_hull_meV_per_atom": 349, "magnetic_order": "none"}, "notes_on_the_results": {"notes": ["The remaining notes are on the crystal's structure and ground state.", "Another structure of this formula, in space group P2_1/c, made of separate C₆H₄N₃Cl molecules whose atoms are bonded differently, lies 42 meV per atom below the crystal."]}, "run_times": {"this_property": ["Our DFT code, r²SCAN+rVV10 single point with Bader charges (28 atoms, 144 k-points): 20 s on 16 vCPUs (Intel Xeon)."]}}